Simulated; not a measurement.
{"formula": "ScTiSbO6", "space_group": "P-31c", "property": "phonon spectrum", "method": {"name": "harmonic phonons by finite displacements in r²SCAN", "program": "The DFT code for the forces and phonopy 4.13 for the interpolation, with our own scripts for the force constants and sums", "known_error": "In our tests of r²SCAN on insulators without moments, the highest optical frequency at Γ, without any longitudinal shift, was typically 1.3% from the measured one (91 crystals) and the entropy at 298 K 1.2% (62), with nine in ten within about 6 and 4%, but one soft polar mode was 30% too low."}, "notes": ["The force constants are from frozen waves at 4 distinct wavevectors, on a superlattice that is at least 10 Å across.", "The LO–TO splitting is from Born charges and ε∞ found by perturbation theory with r²SCAN.", "The optical frequencies at Γ are without the shift of the longitudinal modes.", "The sums over the modes are given whether or not the crystal survives to each temperature, and leave out anharmonicity and thermal expansion.", "An instability between the calculated wavevectors could be missed, as could a weak one to a uniform strain.", "The Debye temperature is that of a Debye spectrum with the same mean frequency, and can lie far from the usual one, which rests on the sound waves.", "The dispersion's lines are in the reciprocal axes of the conventional cell, and run from Γ up to the wave that doubles the primitive cell. A point with * is interpolated, which is least sure for the lowest branches, and can make a real mode imaginary. At ζ = 0 the longitudinal modes have their shift for that direction.", "The values leave out spin–orbit coupling.", "The remaining notes are on the crystal's structure and ground state.", "In a wide-gap oxide of Ti, V, Nb, Ta, Mo or W, the gap in r²SCAN is typically 0 to 15% below the measured edge of absorption, by our tests."], "values": {"has_imaginary_modes": false, "highest_frequency_cm-1": 746, "optical_frequencies_at_gamma_cm-1": [106, 107, 122, 122, 178, 188, 188, 226, 232, 232, 243, 243, 283, 283, 297, 297, 305, 315, 317, 317, 353, 367, 367, 369, 374, 374, 413, 432, 432, 462, 462, 466, 466, 467, 483, 483, 511, 525, 525, 533, 533, 560, 627, 627, 627, 627, 638, 649, 695, 695, 733], "highest_longitudinal_frequency_at_gamma_cm-1": 746, "frequencies_at_zone_boundary_cm-1": {"A": [76, 76, 76, 76, 104, 104, 133, 133, 220, 220, 220, 220, 255, 255, 255, 255, 298, 298, 311, 311, 311, 311, 345, 345, 370, 370, 370, 370, 401, 401, 442, 442, 442, 442, 480, 480, 480, 480, 519, 519, 529, 529, 529, 529, 627, 627, 627, 627, 644, 644, 695, 695, 735, 735], "M": [83, 109, 109, 111, 139, 156, 167, 173, 181, 200, 216, 228, 235, 248, 259, 261, 269, 276, 277, 305, 317, 327, 328, 333, 333, 353, 362, 369, 408, 425, 429, 431, 457, 464, 472, 474, 497, 500, 510, 520, 545, 563, 571, 575, 575, 586, 603, 614, 676, 677, 681, 699, 701, 716], "L": [104, 104, 117, 117, 130, 130, 188, 188, 194, 194, 211, 211, 235, 235, 245, 245, 288, 288, 296, 296, 318, 318, 329, 329, 345, 345, 369, 369, 419, 419, 428, 428, 457, 457, 477, 477, 512, 512, 514, 514, 530, 530, 568, 568, 592, 592, 612, 612, 677, 677, 690, 690, 706, 706]}, "dispersion_cm-1": {"(ζ, 0, 0)": {"ζ = 0": [0, 0, 0, 106, 107, 122, 122, 178, 188, 196, 226, 232, 234, 243, 257, 283, 283, 297, 305, 315, 317, 317, 353, 367, 367, 367, 369, 374, 383, 413, 432, 456, 462, 462, 466, 467, 483, 483, 511, 520, 525, 533, 533, 560, 618, 627, 627, 627, 638, 649, 695, 695, 733, 746], "ζ = 1/4*": [73, 80, 106, 112, 120, 136, 146, 152, 200, 208, 213, 222, 227, 243, 248, 261, 268, 289, 294, 308, 324, 329, 339, 348, 361, 366, 374, 377, 403, 415, 425, 437, 457, 462, 469, 472, 486, 490, 504, 528, 532, 546, 550, 565, 594, 615, 615, 621, 662, 662, 690, 695, 715, 736], "ζ = 1/2": [83, 109, 109, 111, 139, 156, 167, 173, 181, 200, 216, 228, 235, 248, 259, 261, 269, 276, 277, 305, 317, 327, 328, 333, 333, 353, 362, 369, 408, 425, 429, 431, 457, 464, 472, 474, 497, 500, 510, 520, 545, 563, 571, 575, 575, 586, 603, 614, 676, 677, 681, 699, 701, 716]}, "(ζ, ζ, 0)": {"ζ = 0": [0, 0, 0, 106, 107, 122, 122, 178, 188, 196, 226, 232, 234, 243, 257, 283, 283, 297, 305, 315, 317, 317, 353, 367, 367, 367, 369, 374, 383, 413, 432, 456, 462, 462, 466, 467, 483, 483, 511, 520, 525, 533, 533, 560, 618, 627, 627, 627, 638, 649, 695, 695, 733, 746], "ζ = 1/3*": [110, 110, 117, 122, 145, 145, 155, 155, 204, 214, 214, 226, 238, 238, 248, 261, 261, 262, 304, 304, 319, 319, 334, 334, 350, 350, 356, 372, 410, 417, 424, 424, 444, 444, 493, 493, 494, 494, 520, 520, 552, 565, 565, 566, 570, 570, 610, 610, 680, 680, 692, 692, 697, 710], "ζ = 1/2": [83, 109, 109, 111, 139, 156, 167, 173, 181, 200, 216, 228, 235, 248, 259, 261, 269, 276, 277, 305, 317, 327, 328, 333, 333, 353, 362, 369, 408, 425, 429, 431, 457, 464, 472, 474, 497, 500, 510, 520, 545, 563, 571, 575, 575, 586, 603, 614, 676, 677, 681, 699, 701, 716]}, "(0, 0, ζ)": {"ζ = 0": [0, 0, 0, 107, 122, 122, 131, 178, 188, 188, 232, 232, 243, 243, 271, 283, 283, 297, 297, 315, 317, 317, 353, 360, 367, 367, 369, 374, 374, 413, 432, 432, 462, 462, 466, 466, 483, 483, 511, 525, 525, 529, 533, 533, 627, 627, 627, 627, 638, 649, 695, 695, 733, 737], "ζ = 1/4*": [40, 40, 59, 107, 107, 109, 130, 162, 200, 200, 234, 234, 241, 241, 273, 273, 279, 304, 304, 316, 316, 316, 339, 356, 367, 367, 373, 373, 385, 410, 435, 435, 453, 453, 474, 474, 482, 482, 513, 526, 526, 526, 532, 532, 627, 627, 627, 627, 640, 648, 695, 695, 734, 737], "ζ = 1/2": [76, 76, 76, 76, 104, 104, 133, 133, 220, 220, 220, 220, 255, 255, 255, 255, 298, 298, 311, 311, 311, 311, 345, 345, 370, 370, 370, 370, 401, 401, 442, 442, 442, 442, 480, 480, 480, 480, 519, 519, 529, 529, 529, 529, 627, 627, 627, 627, 644, 644, 695, 695, 735, 735]}}, "density_of_states": {"bin_width_cm-1": 40, "percent_of_modes": [0, 1, 7, 5, 4, 8, 8, 7, 8, 5, 7, 7, 7, 6, 5, 5, 4, 6, 2]}, "mean_frequency_cm-1": 390, "mean_frequency_by_element_cm-1": {"Sc": 239, "Ti": 302, "Sb": 232, "O": 457}, "debye_temperature_of_the_mean_frequency_K": 749, "widest_gap_cm-1": 11, "branch_groups": [{"branches": 48, "range_cm-1": [0, 627], "kinetic_energy_percent": {"O": 63, "Sc": 12, "Sb": 12, "Ti": 12}}, {"branches": 6, "range_cm-1": [638, 746], "kinetic_energy_percent": {"O": 92}}], "zero_point_energy_meV_per_atom": 72.6, "vibrational_free_energy_meV_per_atom": {"50 K": 73, "100 K": 72, "200 K": 65, "298 K": 51, "600 K": -25, "1000 K": -180}, "vibrational_entropy_J_per_K_mol_atoms": {"50 K": 0.7, "100 K": 3.2, "200 K": 9.9, "298 K": 16.4, "600 K": 31.1, "1000 K": 43.1}, "isochoric_heat_capacity_J_per_K_mol_atoms": {"50 K": 1.8, "100 K": 6.0, "200 K": 13.9, "298 K": 18.3, "600 K": 22.9, "1000 K": 24.2}, "isochoric_specific_heat_at_298_K_J_per_g_K": 0.531, "mean_on_site_force_constant_N_per_m": {"Sc": 178, "Ti": 327, "Sb": 590, "O": 220}, "rms_displacement_along_one_axis_at_298_K_Å": {"Sc": 0.07, "Ti": 0.069, "Sb": 0.058, "O": 0.072}, "rms_displacement_along_one_axis_at_0_K_Å": {"Sc": 0.043, "Ti": 0.04, "Sb": 0.03, "O": 0.053}, "rms_displacement_by_axis_at_298_K_Å": {"Sc": {"c": 0.065, "perpendicular to c": 0.072}, "Ti": {"c": 0.084, "perpendicular to c": 0.061}, "Sb": {"c": 0.065, "perpendicular to c": 0.054}, "O": {"c": 0.074, "perpendicular to c": 0.071}}}, "structure": {"cell": {"a": 5.103, "c": 9.12}, "sites": [["Sc", "2b", 0, 0, 0], ["Ti", "2c", "1/3", "2/3", 0.25], ["Sb", "2d", "2/3", "1/3", 0.25], ["O", "12i", 0.0025, 0.3497, 0.1334]], "relaxed_in": "r²SCAN", "starting_structure": "a calculated one from the Alexandria database"}, "ground_state": {"method": "r²SCAN", "program": "dft", "energy_above_hull_meV_per_atom": 58, "magnetic_order": "none"}, "notes_on_the_results": {"notes": ["The zone's boundary is listed only where a wave doubles the cell. The softest mode there has 42% of its kinetic energy on Sb, 29% on O, 16% on Ti and 13% on Sc, and moves the atoms mostly perpendicular to c."]}, "run_times": {"this_property": ["r²SCAN single point (18 atoms, 96 k-points): 11 s on 4 vCPUs (Intel Xeon).", "r²SCAN single point, 47 runs: from 9 s (18 atoms, 96 k-points) to 40 s (36 atoms, 48 k-points) on 16 vCPUs, summing to 16 min.", "r²SCAN DFPT permittivity and Born charges with their ground state (18 atoms, 48 k-points, further k-points of its own for the field's response): 17 s on 16 vCPUs (AMD EPYC).", "phonopy, phonon spectrum and thermal properties from given force constants (18 atoms): 5 s on 4 vCPUs (AMD EPYC).", "phonopy, phonon density of states from given force constants (18 atoms): 3 s on 4 vCPUs (AMD EPYC).", "phonopy, phonon dispersion from given force constants (18 atoms): 2 s on 4 vCPUs (AMD EPYC).", "Together these used 4.4 vCPU-hours."]}}